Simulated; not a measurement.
{"formula": "ZrMnGa2", "space_group": "P4/mmm", "property": "plasma frequency and Fermi velocity", "method": {"name": "r²SCAN", "program": "The DFT code and BoltzTraP2 26.3.1", "known_error": "In our tests on 28 metals, its plasma frequencies missed the measured ones by 13% in the median and were mostly too high, most of all in the magnets Fe and FeSn, at 1.7 and 2.6 times the measured."}, "notes": ["BoltzTraP2 interpolated the bands from 625 irreducible k-points. The sums over the Fermi surface are at 300 K, without spin–orbit coupling, averaged over magnetic domains. The plasma frequency is Drude's, unscreened. All electrons are taken to have one mean free path λ, which isn't calculated. Correlations that make electrons heavier are left out.", "These are the figures of the magnetic order that is given, and can change much with that order.", "The remaining notes are on the crystal's structure and ground state.", "r²SCAN can give a metal moments that are too large, or that the real one lacks, and can choose the wrong order."], "caution": "The crystal's structure or ground state is in some doubt; see the notes after the results.", "structure": {"cell": {"a": 4.134, "c": 3.949}, "sites": [["Zr", "1a", 0, 0, 0], ["Mn", "1c", 0.5, 0.5, 0], ["Ga", "2e", 0, 0.5, 0.5]], "relaxed_in": "r²SCAN", "starting_structure": "a calculated one from the Alexandria database"}, "values": {"plasma_frequency_eV": 3.46, "rms_fermi_velocity_1e5_m_per_s": 4.55, "resistivity_times_mean_free_path_1e-16_ohm_m2": 21.0, "lowest_plasma_frequency_eV": 3.27, "highest_plasma_frequency_eV": 3.55, "resistivity_times_mean_free_path_along_best_axis_1e-16_ohm_m2": 19.7, "resistivity_times_mean_free_path_along_worst_axis_1e-16_ohm_m2": 24.2}, "ground_state": {"method": "r²SCAN", "program": "dft", "energy_above_hull_meV_per_atom": 55, "magnetic_order": "antiferromagnetic"}, "notes_on_the_results": {"notes": ["The plasma frequency is 3.55 eV in the ab plane and 3.27 along c, with a root mean square of 3.46. On their own k-mesh, these sums have 0.37 states per eV and atom at the Fermi level.", "The resistivity times λ is 19.7 × 10⁻¹⁶ Ω m² in the ab plane and 24.2 along c, with a harmonic mean of 21.0.", "The remaining notes are on the crystal's structure and ground state.", "In its magnetic order, a distortion strains the crystal by up to 0.2%, which is averaged out in the structure that is given."]}, "run_times": {"this_property": ["r²SCAN single point with band energies, 5 runs (8 atoms, 1,536 k-points, spin-polarised): from 23 s (bands at 97 k-points) to 40 s (bands at 625 k-points) on 16 vCPUs (AMD EPYC), summing to 2.7 min.", "BoltzTraP2, band interpolation and Boltzmann transport, 3 runs (8 atoms, 8 bands): from 5 s (97 irreducible k-points) to 6 s (625 irreducible k-points) on 4 vCPUs (AMD EPYC), summing to 16 s.", "Together these used 44 vCPU-minutes."]}}